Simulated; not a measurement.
{"formula": "InGa3P4", "space_group": "P-43m", "property": "point defect", "of": {"defect": "Ga on In's site"}, "method": {"name": "DD-RSH-CAM supercell at one k-point, with the atoms held where r²SCAN left them after a search in PBEsol, and corrected for its size", "program": "VASP 6.6.1, with our DFT code for the band gap and the permittivities, and pydefect 0.10.1 for the correction", "known_error": "This sort of defect wasn't checked systematically, but donors' levels deeper than 0.1 eV were 0.4 eV from measured ones on average, and anion vacancies' 0.2 eV."}, "notes": ["An electron that might trap itself beside it wasn't sought. Only the nearest neighbours are listed, so longer bonds may be left out.", "The remaining notes are on the crystal's structure and ground state.", "The gap in r²SCAN is typically 20 to 30% too narrow, by our tests."], "structure": {"cell": {"a": 5.566}, "sites": [["In", "1a", 0, 0, 0], ["Ga", "3c", 0, 0.5, 0.5], ["P", "4e", 0.2602, 0.2602, 0.2602]], "relaxed_in": "r²SCAN", "starting_structure": "an ordered model of a disordered alloy, made by putting other elements into a structure from the Materials Project or the Crystallography Open Database and relaxing it with the learned potential PET-OMat"}, "values": {"host_band_gap_eV": 2.15, "stable_charges": [0], "transition_levels": []}, "ground_state": {"method": "r²SCAN", "program": "our DFT code", "energy_above_hull_meV_per_atom": 25, "magnetic_order": "none"}, "repeats": [{"of": "the study of a defect in DD-RSH-CAM", "report": ["Our DFT code repeated one DD-RSH-CAM run for each charge that counts, on the structure that was picked from VASP's runs, with its own PAW files. Counting from the valence-band top, it has no level in the gap. VASP's values are in brackets. The gap, the step from the supercell's k-point to the true valence-band top and the permittivity weren't repeated. Our DFT code's orbitals weren't examined, so VASP's runs decide which states count.", "VASP finds no donor level, and the states that our DFT code repeated give none. VASP finds no acceptor level, and the states that our DFT code repeated give none."], "run_times": {"this_calculation": ["Our DFT code, DD-RSH-CAM single point, 2 runs (48 atoms, 1 k-point): 2.5 to 2.9 min each on 16 vCPUs (AMD EPYC).", "Our DFT code, r²SCAN single point with band energies (8 atoms, 108 k-points, bands at 26 k-points): 8 s on 4 vCPUs (AMD EPYC).", "Together these used 86 vCPU-minutes."]}}], "notes_on_the_results": {"notes": ["Charges from +2 to −2 were calculated, in a supercell of 48 atoms whose images lie 9.6 Å apart. There, at one mean-value k-point, away from Γ, VASP relaxed 15 defect structures with PBEsol, and then, with r²SCAN, the best at each charge that the defect held. A relaxation stops, often at its first step in the second functional, once it is predicted to gain under 4 meV more in the first or 8 meV in the second, and that gain is counted. One that runs out of steps may have up to 50 meV left. The size correction (after Kumagai and Oba) uses a static permittivity of 11.9.", "VASP then ran DD-RSH-CAM on one of the defect's structures and on the perfect cell, with the atoms held. Those are the states that were stable in r²SCAN or might become so, and the hybrid hasn't tested any other charge. The valence-band top is the perfect cell's highest level, moved by r²SCAN's step from its k-point to the true top, and the gap of 2.2 eV is DD-RSH-CAM's by our DFT code. DD-RSH-CAM's share of exact exchange falls from 100% at short range to 10% at long range, which is the inverse of the crystal's electronic permittivity, and is half way between at 0.4 Å.", "The defect is neutral at every Fermi level, with no level found in the gap. No positive state was found to be stable in the gap. No negative state was found to be stable in the gap.", "Counting from the valence-band top, the study from r²SCAN's energies, in HSE06's gap of 2.0 eV, has no level in the gap.", "At a charge of 0, it has 4 P at 2.36 Å, where In had 4 P at 2.51 Å."]}, "run_times": {"this_property": ["Our DFT code, r²SCAN DFPT permittivity and Born charges with their ground state (8 atoms, 5×5×5 k-mesh, 7×7×7 k-mesh for the density and further k-points of its own for the field's response): 45 s on 4 vCPUs (AMD EPYC).", "Our DFT code, RPA@r²SCAN dielectric matrix at one q-point with its ground state (8 atoms, 4 k-points, 720 empty bands, 150 eV screening cutoff): 8 s on 16 vCPUs (AMD EPYC).", "Our DFT code, DD-RSH-CAM single point (8 atoms, 54 k-points): 18 s on 16 vCPUs (AMD EPYC).", "Our DFT code, DD-RSH-CAM's screened stand-in single point with band energies (8 atoms, 54 k-points, bands at 1 k-point): 25 s on 16 vCPUs (AMD EPYC).", "Our DFT code, r²SCAN single point (8 atoms, 54 k-points): 6 s on 4 vCPUs (AMD EPYC).", "Our DFT code, HSE06 single point with band energies (8 atoms, 54 k-points, bands at 1 k-point): 13 s on 16 vCPUs (AMD EPYC).", "Our DFT code, r²SCAN single point with band energies (8 atoms, 108 k-points, bands at 4 k-points): 6 s on 4 vCPUs (AMD EPYC).", "Our DFT code, r²SCAN DFPT Γ-point phonons, permittivity and Born charges with their ground state (8 atoms, 5×5×5 k-mesh, 7×7×7 k-mesh for the density and further k-points of its own for the field's response): 20 s on 16 vCPUs (AMD EPYC).", "pydefect, finite-size charge corrections, 14 runs: 2 s each on 4 vCPUs, summing to 28 s.", "Its runs, timed or not, include those on the perfect crystal, and the semilocal search for the defect's structures."]}}